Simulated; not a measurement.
{"material": "ErS on 4H-SiC(0001)", "family": "contacts to silicon carbide", "design": {"semiconductor": "4H-SiC", "face": "(0001)", "contact": "ErS"}, "name": "ErS on 4H-SiC(0001)", "semiconductor": "4H-SiC", "semiconductor_face": "(0001)", "contact": "ErS", "contact_structure": "relaxed from COD 1527342", "contact_space_group": "Fm-3m", "spin": "none, so any magnetic order is left out", "terminating_element": null, "segregated_element": null, "method": "Periodic cells of alternating semiconductor and contact, each with two interfaces and its own orientation of the contact, which takes the strain. The learned potential PET-MAD chose each cell's endings and arrangement. Our DFT code then relaxed all but the semiconductor's middle in r²SCAN (PAW, 480 eV). A barrier joins r²SCAN's Fermi level to the bulk's HSE06 band edges through the electrostatic potential in that middle, with spin–orbit coupling in the valence edge. It is the named face's, and the interface energy is the mean of that face's and the opposite one's. The interface energy is against the bulk semiconductor and the strained contact, whose strain energy is the learned potential's, at the chemical potentials given, which are in the middle of any range that is left free, and against the pure element for any added atoms. That with no reservoir has each cell at the potentials that favour it least, of those that the two crystals allow. A relaxation has settled once its forces are under 0.12 eV/Å and the next step promises under 0.03 eV, or once they are under 0.35 eV/Å and two steps have gained under 0.03 eV.", "check_against_measurements": {"summary": "This method failed its comparison with measurements on such contacts. Against 8 published barriers of cleanly laid or reacted contacts on bare 6H-SiC, it was 0.39 eV off (root mean square), and 0.18 eV too high on average. Seven more, on oxygen-covered 3C-SiC, were 0.71 eV too low. Over all 15, the difference between two contacts was 0.51 eV off, which is worse than the 0.41 eV of predicting none, and had the right sign in only 12 of 23 pairs that differ by 0.2 eV or more. Most compounds, and interface energies, are unchecked. The calculated gaps are 0.11 to 0.14 eV under the measured ones in Hara's thesis (Kyoto University). So these values are this method's, and aren't known to be a real contact's.", "properties": {}}, "known_limit": "Where our DFT code holds a lanthanide's 4f shell in the core, it uses pslibrary's PAW files with an added f projector. That projector was set by agreement with VASP, so a repeat in VASP isn't wholly independent.", "notes": ["with one cell, the barrier is that of the arrangement found, and another search could give a different one", "on this polar face the barrier is rough, as the potential's slope in the semiconductor's middle is followed in a straight line to the face", "the 4f electrons of Er are held in the core, as for a trivalent atom", "every interface is clean and at 0 K; the search lets the outer 3 to 4 Å of each crystal mix, which for a reactive metal can take up most or all of the contact, as that may be only 11 Å thick", "the search is short and can miss the lowest arrangement, and the barriers have no image lowering or band bending", "the k-mesh is shifted to leave out the zone's centre, so states at a band's very edge aren't sampled; a negative barrier means that the Fermi level lies in the band, and its size is rough", "VASP supplied the band edges' small steps from the k-mesh to the true extrema, and the spin–orbit shift", "the learned potential was given Y in place of Er", "the search could add or remove outer atoms, so the element that meets the contact needn't be the one that usually ends this face"], "electron_barrier_eV": 1.46, "hole_barrier_eV": 1.68, "hse06_band_gap_eV": 3.14, "interface_energy_J_per_m2": 1.46, "interface_energy_with_no_reservoir_J_per_m2": 1.46, "values_are": "means over the cells", "cells_without_a_result": 0, "barrier_standard_error_eV": 0.27, "barrier_standard_error_is": "from the 0.27 eV by which such a contact's cells usually scatter", "chemical_potentials_against_the_elements_eV": {"Si": -0.36, "C": -0.36, "Er": -2.24, "S": -2.24}, "cells": [{"contact_face": "(100)", "contact_strains_percent": [1.8, -2.1], "area_angstrom2": 73.7, "formula": "C81Er25S25Si81", "electron_barrier_eV": 1.46, "hole_barrier_eV": 1.68, "interface_energy_J_per_m2": 1.46, "rough_electron_barrier_at_the_opposite_face_eV": 2.9, "k_mesh": [6, 2, 1], "largest_force_eV_per_angstrom": 0.109, "relaxation_settled": true, "thickest_mixed_layer_angstrom": 0.0, "contact_atoms": 50, "contact_atoms_over_3.6_angstrom_from_the_semiconductors": 30, "structure_from_the_learned_potential": {"lattice_angstrom": [[0.0, 5.327, 0.0], [-13.841, -2.664, 0.0], [0.618, -0.859, 38.348]], "species": ["S", "S", "S", "S", "S", "Er", "Er", "Er", "Er", "Er", "S", "S", "S", "S", "S", "Er", "Er", "Er", "Er", "Er", "C", "C", "C", "C", "C", "C", "C", "C", "C", "Si", "Si", "Si", "Si", "Si", "Si", "Si", "Si", "Si", "C", "C", "C", "C", "C", "C", "C", "C", "C", "Si", "Si", "Si", "Si", "Si", "Si", "Si", "Si", "Si", "C", "C", "C", "C", "C", "C", "C", "C", "C", "Si", "Si", "Si", "Si", "Si", "Si", "Si", "Si", "Si", "C", "C", "C", "C", "C", "C", "C", "C", "C", "Si", "Si", "Si", "Si", "Si", "Si", "Si", "Si", "Si", "C", "C", "C", "C", "C", "C", "C", "C", "C", "Si", "Si", "Si", "Si", "Si", "Si", "Si", "Si", "Si", "C", "C", "C", "C", "C", "C", "C", "C", "C", "Si", "Si", "Si", "Si", "Si", "Si", "Si", "Si", "Si", "C", "C", "C", "C", "C", "C", "C", "C", "C", "Si", "Si", "Si", "Si", "Si", "Si", "Si", "Si", "Si", "C", "C", "C", "C", "C", "C", "C", "C", "C", "Si", "Si", "Si", "Si", "Si", "Si", "Si", "Si", "Si", "C", "C", "C", "C", "C", "C", "C", "C", "C", "Si", "Si", "Si", "Si", "Si", "Si", "Si", "Si", "Si", "Er", "Er", "Er", "Er", "Er", "S", "S", "S", "S", "S", "Er", "Er", "Er", "Er", "Er", "S", "S", "S", "S", "S", "Er", "Er", "Er", "Er", "Er", "S", "S", "S", "S", "S"], "cartesian_positions_angstrom": [[-7.989, 1.195, -16.159], [-13.526, 1.195, -16.157], [-2.45, 1.198, -16.152], [-5.221, 3.862, -16.145], [-10.756, -1.457, -16.147], [-13.524, -1.469, -16.143], [-7.988, -1.469, -16.143], [-2.452, 3.861, -16.127], [-5.22, 1.197, -16.122], [-10.757, 1.205, -16.102], [-7.993, -1.51, -13.432], [-13.514, -1.508, -13.433], [-2.49, 3.864, -13.414], [-5.178, 1.204, -13.411], [-10.757, 1.258, -13.401], [-10.754, -1.383, -12.427], [-5.28, 3.865, -12.394], [-2.385, 1.197, -12.388], [-13.585, 1.102, -12.271], [-7.928, 1.1, -12.265], [-6.185, -0.039, -10.464], [-1.51, 2.624, -10.462], [-9.246, -0.002, -10.449], [-12.29, -0.001, -10.447], [-0.022, 5.261, -10.396], [-7.676, 2.596, -10.393], [-3.106, 0.052, -10.383], [-4.591, 2.718, -10.379], [-10.769, 2.736, -10.34], [-7.707, -0.945, -9.845], [-13.829, -0.944, -9.845], [-1.576, 4.414, -9.828], [-6.119, 1.752, -9.825], [-9.264, 1.79, -9.779], [-12.274, 1.792, -9.778], [-3.09, 1.824, -9.741], [-4.607, -0.838, -9.739], [-10.768, -0.833, -9.712], [-13.835, -0.899, -7.899], [-7.698, -0.899, -7.899], [-1.551, 4.427, -7.888], [-6.142, 1.763, -7.887], [-9.23, 1.769, -7.864], [-12.304, 1.769, -7.863], [-4.622, -0.877, -7.844], [-3.07, 1.786, -7.845], [-10.767, -0.871, -7.829], [-7.684, 0.876, -7.273], [-0.008, 3.539, -7.274], [-1.529, 0.879, -7.267], [-6.162, 3.543, -7.266], [-9.223, 3.549, -7.25], [-12.31, -1.779, -7.249], [-3.077, 3.56, -7.237], [-4.614, 0.896, -7.237], [-10.766, 0.899, -7.226], [-1.535, 0.884, -5.354], [-12.305, -1.777, -5.345], [-13.843, 0.884, -5.357], [-9.226, -1.777, -5.345], [-10.766, 0.892, -5.332], [-6.154, 3.548, -5.354], [-7.688, 0.884, -5.357], [-3.077, 3.554, -5.338], [-4.612, 0.891, -5.338], [-13.842, -0.889, -4.734], [-10.765, -0.889, -4.731], [-12.308, 1.775, -4.731], [-7.688, -0.889, -4.734], [-9.223, 1.774, -4.731], [-4.618, 4.439, -4.732], [-6.154, 1.774, -4.733], [-1.536, 4.438, -4.733], [-3.072, 1.775, -4.732], [-13.841, -0.888, -2.836], [-10.765, -0.888, -2.836], [-12.303, 1.776, -2.836], [-7.69, -0.888, -2.836], [-9.227, 1.776, -2.836], [-4.614, 4.44, -2.836], [-6.152, 1.776, -2.836], [-1.538, 4.44, -2.836], [-3.076, 1.776, -2.836], [-12.303, 0.0, -2.205], [-9.227, 0.0, -2.205], [-10.765, 2.664, -2.205], [-6.152, 0.0, -2.205], [-7.69, 2.664, -2.205], [-3.076, 0.0, -2.205], [-4.614, 2.664, -2.205], [0.0, 0.0, -2.205], [-1.538, 2.664, -2.205], [-12.303, 0.0, -0.312], [-9.227, 0.0, -0.312], [-10.765, 2.664, -0.312], [-6.152, 0.0, -0.312], [-7.69, 2.664, -0.312], [-3.076, 0.0, -0.312], [-4.614, 2.664, -0.312], [0.0, 0.0, -0.312], [-1.538, 2.664, -0.312], [-13.841, -0.888, 0.312], [-10.765, -0.888, 0.312], [-12.303, 1.776, 0.312], [-7.69, -0.888, 0.312], [-9.227, 1.776, 0.312], [-4.614, 4.44, 0.312], [-6.152, 1.776, 0.312], [-1.538, 4.44, 0.312], [-3.076, 1.776, 0.312], [-13.841, -0.888, 2.199], [-10.765, -0.888, 2.199], [-12.303, 1.776, 2.199], [-7.69, -0.888, 2.199], [-9.227, 1.776, 2.199], [-4.614, 4.44, 2.199], [-6.152, 1.776, 2.199], [-1.538, 4.44, 2.199], [-3.076, 1.776, 2.199], [-1.538, 0.888, 2.83], [-12.303, -1.776, 2.83], [-13.841, 0.888, 2.83], [-9.227, -1.776, 2.83], [-10.765, 0.888, 2.83], [-6.152, 3.552, 2.83], [-7.69, 0.888, 2.83], [-3.076, 3.552, 2.83], [-4.614, 0.888, 2.83], [-1.538, 0.889, 4.725], [-12.304, -1.775, 4.727], [-13.839, 0.89, 4.726], [-9.227, -1.774, 4.726], [-10.763, 0.889, 4.727], [-6.151, 3.553, 4.726], [-7.688, 0.889, 4.725], [-3.074, 3.552, 4.726], [-4.613, 0.887, 4.727], [-13.842, -0.886, 5.35], [-10.767, -0.888, 5.351], [-12.301, 1.776, 5.351], [-7.69, -0.886, 5.351], [-9.225, 1.778, 5.35], [-4.613, 4.438, 5.354], [-6.15, 1.776, 5.35], [-1.536, 4.441, 5.351], [-3.076, 1.776, 5.351], [-7.692, -0.884, 7.239], [-1.534, 4.444, 7.239], [-13.844, -0.883, 7.239], [-9.222, 1.78, 7.239], [-3.077, 1.777, 7.24], [-6.148, 1.778, 7.239], [-10.771, -0.889, 7.241], [-12.296, 1.776, 7.242], [-4.614, 4.436, 7.246], [-9.234, 0.005, 7.868], [-6.155, 0.003, 7.87], [-13.833, 2.669, 7.868], [-3.072, 0.002, 7.87], [-7.682, 2.669, 7.875], [-1.543, 2.669, 7.876], [-12.31, 0.0, 7.874], [-10.756, 2.664, 7.875], [-4.613, 2.658, 7.88], [-9.254, 0.008, 9.758], [-13.82, 2.672, 9.759], [-7.675, 2.675, 9.769], [-1.556, 2.675, 9.77], [-6.16, 0.001, 9.764], [-3.075, -0.001, 9.764], [-10.748, 2.658, 9.78], [-12.324, -0.006, 9.779], [-4.615, 2.643, 9.786], [-4.618, 4.426, 10.388], [-7.722, -0.875, 10.415], [-1.513, 4.452, 10.415], [-12.286, 1.773, 10.415], [-10.787, -0.892, 10.419], [-9.185, 1.771, 10.432], [-0.044, 1.773, 10.434], [-3.067, 1.763, 10.451], [-6.162, 1.766, 10.451], [-4.603, 2.94, 12.972], [-10.19, 2.97, 13.003], [-12.852, 0.299, 13.001], [-7.35, 0.39, 13.122], [-1.86, 0.394, 13.126], [-10.12, 0.317, 13.919], [-12.929, -2.351, 13.915], [-7.384, 3.03, 13.917], [-1.826, 3.031, 13.921], [-4.605, 0.307, 13.942], [-7.371, 3.002, 16.648], [-1.839, 3.002, 16.652], [-10.142, 0.335, 16.659], [-12.908, -2.329, 16.653], [-4.605, 0.336, 16.677], [-1.837, 0.339, 16.571], [-7.375, 0.34, 16.569], [-10.142, 2.999, 16.582], [-12.909, 0.335, 16.578], [-4.605, 3.0, 16.587], [-4.604, 2.999, 19.392], [-1.836, 0.336, 19.383], [-10.141, 3.001, 19.388], [-7.37, 0.336, 19.379], [-12.908, 0.335, 19.383], [-1.835, 3.001, 19.429], [-12.908, -2.328, 19.422], [-7.374, 3.0, 19.421], [-4.603, 0.336, 19.441], [-10.139, 0.338, 19.438]]}, "structure_relaxed_in_r2scan": {"lattice_angstrom": [[0.0, 5.327, 0.0], [-13.841, -2.664, 0.0], [0.617, -0.867, 38.028]], "species": ["S", "S", "S", "S", "S", "Er", "Er", "Er", "Er", "Er", "S", "S", "S", "S", "S", "Er", "Er", "Er", "Er", "Er", "C", "C", "C", "C", "C", "C", "C", "C", "C", "Si", "Si", "Si", "Si", "Si", "Si", "Si", "Si", "Si", "C", "C", "C", "C", "C", "C", "C", "C", "C", "Si", "Si", "Si", "Si", "Si", "Si", "Si", "Si", "Si", "C", "C", "C", "C", "C", "C", "C", "C", "C", "Si", "Si", "Si", "Si", "Si", "Si", "Si", "Si", "Si", "C", "C", "C", "C", "C", "C", "C", "C", "C", "Si", "Si", "Si", "Si", "Si", "Si", "Si", "Si", "Si", "C", "C", "C", "C", "C", "C", "C", "C", "C", "Si", "Si", "Si", "Si", "Si", "Si", "Si", "Si", "Si", "C", "C", "C", "C", "C", "C", "C", "C", "C", "Si", "Si", "Si", "Si", "Si", "Si", "Si", "Si", "Si", "C", "C", "C", "C", "C", "C", "C", "C", "C", "Si", "Si", "Si", "Si", "Si", "Si", "Si", "Si", "Si", "C", "C", "C", "C", "C", "C", "C", "C", "C", "Si", "Si", "Si", "Si", "Si", "Si", "Si", "Si", "Si", "C", "C", "C", "C", "C", "C", "C", "C", "C", "Si", "Si", "Si", "Si", "Si", "Si", "Si", "Si", "Si", "Er", "Er", "Er", "Er", "Er", "S", "S", "S", "S", "S", "Er", "Er", "Er", "Er", "Er", "S", "S", "S", "S", "S", "Er", "Er", "Er", "Er", "Er", "S", "S", "S", "S", "S"], "cartesian_positions_angstrom": [[-7.988, 1.198, -16.189], [-13.528, 1.198, -16.18], [-2.453, 1.2, -16.177], [-5.222, 3.865, -16.174], [-10.756, -1.451, -16.163], [-13.533, -1.465, -16.028], [-7.985, -1.464, -16.02], [-2.454, 3.865, -16.018], [-5.218, 1.2, -16.034], [-10.757, 1.212, -15.976], [-7.981, -1.531, -13.446], [-13.535, -1.53, -13.449], [-2.522, 3.866, -13.431], [-5.154, 1.205, -13.439], [-10.759, 1.28, -13.416], [-10.76, -1.351, -12.356], [-5.279, 3.867, -12.33], [-2.394, 1.2, -12.326], [-13.658, 1.046, -12.127], [-7.862, 1.045, -12.124], [-6.182, -0.029, -10.483], [-1.506, 2.635, -10.482], [-9.25, -0.006, -10.459], [-12.278, -0.006, -10.458], [-0.023, 5.278, -10.405], [-7.667, 2.613, -10.404], [-3.105, 0.053, -10.394], [-4.584, 2.717, -10.393], [-10.765, 2.74, -10.351], [-7.704, -0.941, -9.82], [-13.824, -0.941, -9.82], [-1.578, 4.429, -9.807], [-6.11, 1.766, -9.806], [-9.268, 1.8, -9.777], [-12.261, 1.801, -9.776], [-3.088, 1.83, -9.733], [-4.6, -0.833, -9.732], [-10.764, -0.836, -9.691], [-13.835, -0.896, -7.897], [-7.695, -0.895, -7.897], [-1.55, 4.428, -7.886], [-6.138, 1.764, -7.886], [-9.228, 1.772, -7.87], [-12.302, 1.773, -7.871], [-4.622, -0.876, -7.852], [-3.068, 1.788, -7.852], [-10.765, -0.869, -7.827], [-7.684, 0.88, -7.268], [-0.005, 3.543, -7.268], [-1.529, 0.882, -7.261], [-6.16, 3.546, -7.261], [-9.221, 3.551, -7.246], [-12.309, -1.776, -7.246], [-3.076, 3.56, -7.235], [-4.613, 0.896, -7.235], [-10.765, 0.901, -7.225], [-1.536, 0.886, -5.353], [-12.305, -1.776, -5.345], [-13.843, 0.885, -5.356], [-9.225, -1.776, -5.345], [-10.765, 0.893, -5.333], [-6.154, 3.549, -5.353], [-7.687, 0.885, -5.356], [-3.078, 3.554, -5.34], [-4.612, 0.89, -5.34], [-13.842, -0.888, -4.733], [-10.765, -0.888, -4.73], [-12.307, 1.776, -4.729], [-7.688, -0.888, -4.733], [-9.223, 1.776, -4.729], [-4.616, 4.439, -4.73], [-6.153, 1.776, -4.732], [-1.536, 4.44, -4.732], [-3.073, 1.775, -4.73], [-13.841, -0.888, -2.836], [-10.765, -0.888, -2.836], [-12.303, 1.776, -2.836], [-7.69, -0.888, -2.836], [-9.227, 1.776, -2.836], [-4.614, 4.44, -2.836], [-6.152, 1.776, -2.836], [-1.538, 4.44, -2.836], [-3.076, 1.776, -2.836], [-12.303, 0.0, -2.205], [-9.227, 0.0, -2.205], [-10.765, 2.664, -2.205], [-6.152, 0.0, -2.205], [-7.69, 2.664, -2.205], [-3.076, 0.0, -2.205], [-4.614, 2.664, -2.205], [0.0, 0.0, -2.205], [-1.538, 2.664, -2.205], [-12.303, 0.0, -0.312], [-9.227, 0.0, -0.312], [-10.765, 2.664, -0.312], [-6.152, 0.0, -0.312], [-7.69, 2.664, -0.312], [-3.076, 0.0, -0.312], [-4.614, 2.664, -0.312], [0.0, 0.0, -0.312], [-1.538, 2.664, -0.312], [-13.841, -0.888, 0.312], [-10.765, -0.888, 0.312], [-12.303, 1.776, 0.312], [-7.69, -0.888, 0.312], [-9.227, 1.776, 0.312], [-4.614, 4.44, 0.312], [-6.152, 1.776, 0.312], [-1.538, 4.44, 0.312], [-3.076, 1.776, 0.312], [-13.841, -0.888, 2.199], [-10.765, -0.888, 2.199], [-12.303, 1.776, 2.199], [-7.69, -0.888, 2.199], [-9.227, 1.776, 2.199], [-4.614, 4.44, 2.199], [-6.152, 1.776, 2.199], [-1.538, 4.44, 2.199], [-3.076, 1.776, 2.199], [-1.538, 0.888, 2.83], [-12.303, -1.776, 2.83], [-13.841, 0.888, 2.83], [-9.227, -1.776, 2.83], [-10.765, 0.888, 2.83], [-6.152, 3.552, 2.83], [-7.69, 0.888, 2.83], [-3.076, 3.552, 2.83], [-4.614, 0.888, 2.83], [-1.54, 0.891, 4.733], [-12.305, -1.776, 4.733], [-13.838, 0.891, 4.732], [-9.23, -1.772, 4.732], [-10.763, 0.887, 4.733], [-6.152, 3.552, 4.733], [-7.687, 0.891, 4.733], [-3.075, 3.552, 4.732], [-4.614, 0.886, 4.734], [-13.842, -0.884, 5.35], [-10.771, -0.889, 5.352], [-12.297, 1.775, 5.352], [-7.691, -0.885, 5.348], [-9.227, 1.78, 5.35], [-4.614, 4.435, 5.35], [-6.148, 1.777, 5.351], [-1.536, 4.443, 5.348], [-3.079, 1.777, 5.351], [-7.694, -0.882, 7.24], [-1.532, 4.446, 7.24], [-13.847, -0.88, 7.242], [-9.221, 1.784, 7.242], [-3.08, 1.777, 7.255], [-6.146, 1.777, 7.255], [-10.777, -0.887, 7.256], [-12.291, 1.776, 7.256], [-4.614, 4.432, 7.255], [-9.237, 0.008, 7.867], [-6.161, -0.001, 7.865], [-13.831, 2.672, 7.867], [-3.066, -0.001, 7.864], [-7.684, 2.674, 7.879], [-1.542, 2.674, 7.879], [-12.318, 0.001, 7.88], [-10.749, 2.664, 7.879], [-4.613, 2.655, 7.881], [-9.255, 0.004, 9.743], [-13.814, 2.667, 9.744], [-7.67, 2.678, 9.757], [-1.556, 2.678, 9.757], [-6.167, -0.008, 9.774], [-3.06, -0.008, 9.772], [-10.729, 2.657, 9.816], [-12.338, -0.007, 9.817], [-4.613, 2.637, 9.855], [-4.613, 4.453, 10.267], [-7.744, -0.886, 10.473], [-1.485, 4.443, 10.474], [-12.286, 1.79, 10.394], [-10.781, -0.873, 10.396], [-9.147, 1.746, 10.445], [-0.079, 1.745, 10.445], [-3.028, 1.749, 10.461], [-6.197, 1.75, 10.461], [-4.608, 2.844, 12.734], [-10.197, 2.967, 12.816], [-12.851, 0.299, 12.812], [-7.418, 0.413, 13.038], [-1.795, 0.414, 13.04], [-10.153, 0.312, 13.731], [-12.898, -2.356, 13.727], [-7.377, 3.043, 13.762], [-1.836, 3.043, 13.762], [-4.608, 0.226, 13.664], [-7.373, 3.008, 16.413], [-1.839, 3.009, 16.413], [-10.141, 0.335, 16.419], [-12.908, -2.332, 16.416], [-4.603, 0.316, 16.396], [-1.838, 0.343, 16.29], [-7.372, 0.344, 16.292], [-10.142, 2.998, 16.321], [-12.908, 0.332, 16.32], [-4.605, 2.981, 16.318], [-4.607, 2.998, 19.084], [-1.836, 0.33, 19.08], [-10.142, 3.002, 19.092], [-7.369, 0.331, 19.079], [-12.909, 0.335, 19.089], [-1.838, 2.994, 19.179], [-12.908, -2.329, 19.174], [-7.373, 2.995, 19.177], [-4.603, 0.335, 19.162], [-10.141, 0.338, 19.188]]}}], "run_times": ["structure search with the learned potential PET-MAD, 3 runs (119 to 212 atoms): 695 to 1,008 s each on 16 vCPUs (AMD EPYC, Intel Xeon).", "r²SCAN relaxation in our DFT code (212 atoms): 604 s on 16 vCPUs (AMD EPYC).", "r²SCAN single point in our DFT code (212 atoms): 1,261 s on 16 vCPUs (Intel Xeon)."]}